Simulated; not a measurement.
{"formula": "PdGeTeS2", "space_group": "C2/m", "property": "band gap under pressure", "method": {"name": "r²SCAN+rVV10, from cells of slightly less and more volume with the shape and atoms relaxed, at 0 K", "program": "dft", "known_error": "In our tests of r²SCAN on nine mostly stiff crystals without moments, the gap's dE/d ln V was on average 1.0 eV from the measured one and its dE/dP 7 meV per GPa, though a soft crystal's error per GPa can be many times that."}, "notes": ["Its molecules, chains or layers are only weakly bound to one another, so the modulus, and any slope per GPa, is rough.", "The slopes leave out spin–orbit coupling, which can change them.", "The remaining notes are on the crystal's structure and ground state.", "Without spin–orbit coupling, a narrow gap in r²SCAN+rVV10 of a compound of Sb, Te, Hg or Tl can be too wide as well as too narrow."], "structure": {"cell": {"a": 14.721, "b": 3.57, "c": 9.661, "beta": 107.32}, "sites": [["Pd", "4i", 0.1213, 0, 0.4937], ["Ge", "4i", 0.412, 0, 0.1873], ["Te", "4i", 0.4032, 0, 0.7055], ["S", "4i", 0.131, 0, 0.9622], ["S", "4i", 0.3252, 0, 0.3391]], "relaxed_in": "r²SCAN+rVV10", "starting_structure": "a calculated one from the Open Quantum Materials Database"}, "values": {"gap_slope_with_pressure_meV_per_GPa": -103, "gap_slope_with_log_volume_eV": 2.36, "least_direct_gap_slope_with_log_volume_eV": 2.36, "hydrostatic_bulk_modulus_GPa": 23.0}, "ground_state": {"method": "r²SCAN+rVV10", "program": "dft", "energy_above_hull_meV_per_atom": 79, "band_gap_eV": 1.12, "band_gap_with_spin_orbit_eV": 1.08, "magnetic_order": "none"}, "notes_on_the_results": {"notes": ["With 2% less and more volume (steps of 0.02 in ln V), and the shape and atoms relaxed, the pressure changes by +0.51 and −0.41 GPa, which is a bulk modulus of 23.0 GPa. Each 1% of volume changes a by 0.48%, b by 0.06% and c by 0.43%, and the angles too.", "The r²SCAN+rVV10 gap changes by −47 meV when squeezed and by +47 meV when stretched, so dE/d ln V is 2.36 eV and dE/dP is −102.6 meV per GPa.", "The gap stays direct, so the least direct gap has nearly the same slope."]}, "run_times": {"this_property": ["r²SCAN+rVV10 relaxation in a fixed cell, 9 runs (10 atoms, 180 k-points): from 11 s (1 step) to 33 s (8 steps) on 16 vCPUs (AMD EPYC), summing to 3.1 min.", "r²SCAN+rVV10 single point with band energies, 3 runs (10 atoms, 60 k-points, bands at 49 k-points): 7 to 10 s each on 16 vCPUs (AMD EPYC), summing to 25 s.", "Together these used 56 vCPU-minutes."]}}